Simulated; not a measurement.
{"stack_from_the_bottom_up": "C54 TiSi2(001) | one sheet of graphene | C54 TiSi2(001)", "subject": "The electrical resistance and the adhesion of a thin crystalline layer between two conductors, as at the floor of a via in a chip's wiring.", "series": ["Conductors on both sides of one sheet of graphene (what changes is the conductor, and with it the match of the lattices)", "C54 TiSi2(001) | one sheet of graphene | another conductor (what changes is that conductor, and with it the match of the lattices)", "Liners between two crystals of C54 TiSi2(001) (what changes is the liner, which is one sheet, a film of about 1 nm, or a few such films)"], "method": {"structure": "Plane-wave PAW r²SCAN+rVV10 in our DFT code, at 0 K, with a smooth cutoff centred on 450 eV and no spin–orbit coupling. The slab has 38 atoms and 20 Å², with vacuum beyond it and a dipole correction. Its crystals share one plane lattice, at which each bulk was relaxed along the normal. Each lead's outer planes keep that bulk's spacing, and the upper ones move as one block. The rest was relaxed with 36 k-points in the plane and 0.2 eV of Gaussian smearing, without spin.", "search": "The learned potentials PET-MAD-XS and PET-MAD proposed forms, in 360 relaxations and short anneals. Those varied each crystal's translation and twin, and the number of each lead's atoms at its face (by whole formula units), which come from or go to its bulk. 2 of 2 independent searches ended within 0.01 J/m² of PET-MAD's lowest. r²SCAN+rVV10 relaxed 3 forms, and the lowest that kept both leads' crystals whole is given. The faces, their terminations and orientation, and the repeat were chosen, and not searched. The interfaces were kept sharp, so mixing and reaction weren't tried.", "resistance": "Landauer transmission at zero bias between two semi-infinite perfect crystals, from plane-wave PAW DFT in our DFT code, in r²SCAN, PBEsol and LAK (the meta-GGA of Lebeda, Aschebrock and Kümmel), all on one structure. The junction's potential comes from a slab of 71 atoms, with about 15 Å or more of each crystal, k-points that span 38 Å or more, a Gaussian smearing of 0.1 eV and no search for lower electronic states. Each crystal's potential comes from a bulk run of its own. The plane waves fade out smoothly around 390 eV in r²SCAN, 390 eV in PBEsol and 570 eV in LAK. The conductance per area, G, is averaged over the electrons' energies at 300 K, with the atoms at rest, and is summed over 244 inequivalent k-points in r²SCAN, on a fixed mesh of 22×22. With G₁ and G₂ the perfect crystals' ballistic conductances, the specific resistance is 1/G − (1/G₁ + 1/G₂)/2, a formula that takes the arriving electrons' directions to be randomised. 1 fΩ m² is 10⁻¹⁵ Ω m².", "adhesion": "The work of adhesion parts two materials. A bare lead is left with a perfect, pure face, for which any atoms come from or go to its bulk, and a film stays on its other side. The stack has the same layers from both ends, so only its upper side was parted. Each half keeps the stack's plane lattice, and was shaken and relaxed by r²SCAN+rVV10, with no search for reconstructions. The energies are single points with 84 k-points and 0.15 eV of smearing, extrapolated to none, each with a search for lower electronic states, which tries other magnetic orders in r²SCAN+rVV10 only. rev-vdW-DF2 and vdW-DF-cx use r²SCAN+rVV10's structures, scaled evenly to their own mean volume of the two leads."}, "checks_and_errors": {"resistance": "This method missed its lab check. On sharp joins of 27 pairs of elemental metals, the main method differed from the resistances measured in cold, mostly sputtered multilayers by a factor of 1.8 on average, with 16 too high, and several off by over threefold. A magnet counted by a quarter of the sum of its two spins' resistances. Without the 4 pairs that mix most in those samples the mean factor was 1.6. Where two pairs' measurements differ by over 75%, it ordered them rightly 83% of the time. Through a layer of h-BN it was many orders of magnitude under the one measurement, whose transferred sheet may not have been in clean contact. We found no usable measurement for a conducting liner, a residue or a compound's join. As a second code, SIESTA with TBtrans repeated 88 of our smaller junctions in PBEsol, on the same structures and by the same formula. Of those, 53 had a liner or residue, and 81 were drawn at random. It gave no result on 2 more. It hadn't finished 2 more. Our DFT code's whole resistance differed from SIESTA's by a median 1.9%, and by at most 17%.", "adhesion": "Works of adhesion missed our lab check, on 12 similar pairs, nearly all with Cu. Clean cells at 0 K differed from the measurements, most of which were made hot, by 99% of their size on average (10 too high).", "our_tests_of_these_stacks": "In 12 stacks, longer leads with refined k-points moved the resistance by under 4%, but by 9% through graphene. In eight, denser k-points moved the work by under 1%. Relaxing 4 Å more of each lead moved the work by up to 3%, and the resistance by up to 4% in six joins and by 5, 9 and 21% through three crystalline films. In 11 such stacks drawn at random, a search of twice the effort from another seed found a form over 0.01 J/m² lower once, by 0.08 J/m². The match matters more: Mo(001) | TiN(001) | Mo(001) had about three times the resistance and twice the adhesion with Mo[100] along TiN[110], atom for atom, as with their cube axes aligned, at 8:9 cells. ", "limits": "The film has no vacancies or grain boundaries, and its atoms are at rest, so it lacks a real film's own resistivity, and its resistance needn't rise with its thickness. A real liner is often amorphous, off its formula or oxidised. A small repeat has no widely spaced misfit dislocations, and fixes the crystals' orientation and strain."}, "layers_in_r²SCAN+rVV10": {"lower TiSi2": {"crystal": "C54", "axes_of_its_indices_A": [4.8, 8.2, 8.5], "surface_cells": 1, "principal_strains_in_the_plane_percent": [1.8, 1.5], "strain_along_the_normal_percent": -0.4}, "graphene": {"crystal": "graphene", "surface_cells": 4, "principal_strains_in_the_plane_percent": [-1.4, -1.7], "height_from_its_lowest_atom_to_its_highest_A": 0.13, "mean_and_largest_distance_of_an_atom_from_its_crystal's_site_A": [0.04, 0.07], "least_angle_between_its_closest_rows_(zigzag_in_the_sheet)_and_those_of_the_crystal_below_deg": 29}, "upper TiSi2": {"crystal": "C54", "axes_of_its_indices_A": [4.8, 8.2, 8.5], "surface_cells": 1, "principal_strains_in_the_plane_percent": [1.8, 1.5], "strain_along_the_normal_percent": -0.4, "least_angle_between_its_closest_rows_(zigzag_in_the_sheet)_and_those_of_the_crystal_below_deg": 29}, "atoms_added_to_the_lower_and_the_upper_lead's_perfect_face": [0, 0]}, "resistance": {"by_method": {"r²SCAN": {"specific_resistance_fOhm_m2": 8.12, "conductance_per_fOhm_m2": 0.09946, "perfect_crystal's_ballistic_conductance_per_fOhm_m2": 0.518, "percent_of_channels_reflected": 80.8, "change_in_the_resistance_on_every_other_k_point_percent": -5.5}, "PBEsol": {"specific_resistance_fOhm_m2": 7.44, "conductance_per_fOhm_m2": 0.1069, "perfect_crystal's_ballistic_conductance_per_fOhm_m2": 0.521, "percent_of_channels_reflected": 79.5, "change_in_the_resistance_on_every_other_k_point_percent": -4.8}, "LAK": {"specific_resistance_fOhm_m2": 8.47, "conductance_per_fOhm_m2": 0.09632, "perfect_crystal's_ballistic_conductance_per_fOhm_m2": 0.522, "percent_of_channels_reflected": 81.5, "change_in_the_resistance_on_every_other_k_point_percent": -4.8}}, "range_across_methods_as_percent_of_their_mean": 12.8, "what_it_adds_to_a_via_of_10_by_10_nm_in_r²SCAN_ohm": 81.2}, "adhesion": {"graphene | upper TiSi2": {"work_of_adhesion_J_m2": {"r²SCAN+rVV10": 0.49, "rev-vdW-DF2": 0.54, "vdW-DF-cx": 0.64}, "work_functions_of_the_parted_faces_in_r²SCAN+rVV10_eV": {"lower half": 3.68, "upper half": 3.74}}}, "other_low_forms": [{"r²SCAN+rVV10_energy_over_the_given_form_J_m2": 0.028, "r²SCAN_specific_resistance_fOhm_m2": 6.61}], "with_copper_for_comparison": {"Cu(111) | one sheet of graphene | Cu(111)": {"specific_resistance_fOhm_m2": {"r²SCAN": 21.9, "PBEsol": 17.9, "LAK": 26.0}, "work_of_adhesion_J_m2": {"r²SCAN+rVV10": 0.52, "rev-vdW-DF2": 0.4, "vdW-DF-cx": 0.48}}}, "bonds_and_charges_in_r²SCAN+rVV10": {"lower TiSi2 | graphene": {"spacing_of_the_two_first_layers_A": 3.04, "their_ranges_of_heights_A": [0.08, 0.13], "pairs_of_the_two_materials": {"Si-C": {"shortest_A": 3.19}, "Ti-C": {"shortest_A": 3.0}}, "atoms_at_the_interface": {"lower TiSi2": {"Si": {"atoms": 2, "mean_bader_charge_e": -0.55}, "Ti": {"atoms": 1, "mean_bader_charge_e": 1.27}}, "graphene": {"C": {"atoms": 8, "mean_bader_charge_e": -0.05}}}}, "graphene | upper TiSi2": {"spacing_of_the_two_first_layers_A": 3.04, "their_ranges_of_heights_A": [0.13, 0.08], "pairs_of_the_two_materials": {"C-Si": {"shortest_A": 3.19}, "C-Ti": {"shortest_A": 3.0}}, "atoms_at_the_interface": {"graphene": {"C": {"atoms": 8, "mean_bader_charge_e": -0.05}}, "upper TiSi2": {"Ti": {"atoms": 1, "mean_bader_charge_e": 1.27}, "Si": {"atoms": 2, "mean_bader_charge_e": -0.55}}}}, "the leads' deeper relaxed planes": {"lower TiSi2": {"Si": {"atoms": 4, "mean_bader_charge_e": -0.61}, "Ti": {"atoms": 2, "mean_bader_charge_e": 1.25}}, "upper TiSi2": {"Ti": {"atoms": 2, "mean_bader_charge_e": 1.25}, "Si": {"atoms": 4, "mean_bader_charge_e": -0.61}}}, "net_bader_charge_e_per_nm2": {"lower TiSi2": 1.0, "graphene": -2.1, "upper TiSi2": 1.0}}, "notes": ["r²SCAN+rVV10 found moments of up to 0.2 μB in the lower half and 0.3 μB in the upper half, counting the slab's far faces. The other methods' single points lost them, so those moments may be an artefact of r²SCAN+rVV10."], "structure": {"about": "The relaxed slab. Its first 6 atoms and its next 6 are perfect crystal, which the lower and the upper lead continue.", "cell_A": [[4.8286, 0.0, 0.0], [2.4028, 4.1883, 0.0], [0.0, 0.0, 37.0]], "atoms_A": [["Si", 2.438, 1.412, 8.62], ["Si", 4.794, 2.776, 8.62], ["Ti", 0.0, 0.0, 8.62], ["Si", 3.592, 0.682, 6.5], ["Si", 3.639, 3.506, 6.5], ["Ti", 1.201, 2.094, 6.5], ["Ti", 3.611, 2.098, 27.378], ["Si", 1.173, 0.686, 27.378], ["Si", 6.049, 3.51, 27.378], ["Ti", 2.41, 0.004, 29.498], ["Si", 4.847, 1.416, 29.498], ["Si", 2.375, 2.78, 29.498], ["Si", 3.601, 0.519, 14.934], ["Si", 3.635, 3.67, 14.935], ["Ti", 1.202, 2.094, 15.016], ["Si", 6.033, 3.475, 12.857], ["Si", 1.198, 0.714, 12.857], ["Ti", 3.616, 2.095, 12.913], ["Si", 2.382, 2.774, 10.755], ["Si", 4.85, 1.414, 10.755], ["Ti", 2.414, 0.0, 10.746], ["C", 3.018, 0.354, 18.064], ["C", 0.601, 0.352, 18.011], ["C", 4.217, 2.446, 17.987], ["C", 1.805, 2.448, 17.933], ["C", 3.011, 1.746, 17.986], ["C", 5.422, 1.745, 17.933], ["C", 4.209, 3.839, 18.064], ["C", 6.626, 3.841, 18.011], ["Ti", 2.409, 0.004, 20.982], ["Si", 4.839, 1.579, 21.064], ["Si", 2.378, 2.616, 21.063], ["Ti", 4.824, 0.003, 23.084], ["Si", 4.809, 2.811, 23.141], ["Si", 2.413, 1.384, 23.141], ["Ti", 6.025, 2.098, 25.252], ["Si", 3.632, 3.512, 25.243], ["Si", 3.59, 0.684, 25.243]]}, "run_times": ["r²SCAN+rVV10 relaxation of a bulk crystal, in our DFT code (6 atoms): 37 s on 16 vCPUs (AMD EPYC).", "r²SCAN+rVV10 relaxation of a bulk crystal, in our DFT code (4 atoms): 7 s on 8 vCPUs (AMD EPYC).", "r²SCAN+rVV10 relaxation of the bulk crystals on their common plane lattice, in our DFT code (6 atoms): 73 s on 16 vCPUs (AMD EPYC).", "search for the stack's forms with the learned potentials PET-MAD-XS and PET-MAD, 2 runs (38 atoms): 161 to 213 s each on 16 vCPUs (AMD EPYC, Intel Xeon).", "r²SCAN+rVV10 relaxation of the stack, in our DFT code, 3 runs (38 atoms): 115 to 192 s each on 16 vCPUs (AMD EPYC, Intel Xeon).", "r²SCAN+rVV10 single point, in our DFT code, 4 runs (15 to 38 atoms): 132 to 240 s each on 16 vCPUs (AMD EPYC).", "r²SCAN+rVV10 relaxation of one of the parted halves, in our DFT code, 2 runs (15 to 23 atoms): 30 to 55 s each on 16 vCPUs (AMD EPYC, Intel Xeon).", "rev-vdW-DF2 relaxation of a bulk crystal, in our DFT code (6 atoms): 41 s on 16 vCPUs (AMD EPYC).", "rev-vdW-DF2 single point, in our DFT code, 3 runs (15 to 38 atoms): 29 to 89 s each on 16 vCPUs (AMD EPYC).", "vdW-DF-cx relaxation of a bulk crystal, in our DFT code (6 atoms): 22 s on 16 vCPUs (AMD EPYC).", "vdW-DF-cx single point, in our DFT code, 3 runs (15 to 38 atoms): 29 to 140 s each on 16 vCPUs (AMD EPYC, Intel Xeon).", "r²SCAN transmission in our DFT code, 2 runs (71 atoms): 262 to 322 s each on 16 vCPUs (AMD EPYC, Intel Xeon).", "PBEsol transmission in our DFT code (71 atoms): 267 s on 16 vCPUs (Intel Xeon).", "LAK transmission in our DFT code (71 atoms): 326 s on 16 vCPUs (AMD EPYC)."]}